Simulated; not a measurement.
{"formula": "RbYO2", "space_group": "R-3m", "property": "band gap under pressure", "method": {"name": "r²SCAN, from cells of slightly less and more volume with the shape and atoms relaxed, at 0 K", "program": "dft", "known_error": "In our tests of r²SCAN on nine mostly stiff crystals without moments, the gap's dE/d ln V was on average 1.0 eV from the measured one and its dE/dP 7 meV per GPa, though a soft crystal's error per GPa can be many times that."}, "notes": ["The remaining notes are on the crystal's structure and ground state.", "The gap in r²SCAN is typically 20 to 30% too narrow, by our tests."], "caution": "Some of these results are doubtful; see the notes after them.", "values": {"gap_slope_with_pressure_meV_per_GPa": 8.4, "gap_slope_with_log_volume_eV": -0.73, "least_direct_gap_slope_with_log_volume_eV": -0.31, "hydrostatic_bulk_modulus_GPa": 86.8}, "structure": {"cell": {"a": 3.482, "c": 19.517}, "sites": [["Rb", "3a", 0, 0, 0], ["Y", "3b", 0, 0, 0.5], ["O", "6c", 0, 0, 0.2253]], "relaxed_in": "r²SCAN", "starting_structure": "a calculated one from the Materials Project"}, "ground_state": {"method": "r²SCAN", "program": "dft", "energy_above_hull_meV_per_atom": 0, "band_gap_eV": 4.15, "magnetic_order": "none"}, "notes_on_the_results": {"notes": ["With 2% less and more volume (steps of 0.02 in ln V), and the shape and atoms relaxed, the pressure changes by +1.82 and −1.65 GPa, which is a bulk modulus of 86.8 GPa. Each 1% of volume changes a by 0.29% and c by 0.42%.", "The r²SCAN gap changes by +11 meV when squeezed and by −19 meV when stretched, so dE/d ln V is −0.73 eV and dE/dP is 8.4 meV per GPa. The two sides differ, so that slope is rough.", "The least direct gap changes by +3 meV when squeezed and by −9 meV when stretched, so its dE/d ln V is −0.31 eV and its dE/dP is 3.5 meV per GPa. The two sides differ, so that slope is rough.", "A slope of under 1 eV in the volume is within the method's error, so even its sign is unsure."]}, "run_times": {"this_property": ["r²SCAN relaxation in a fixed cell, 5 runs (4 atoms, 578 k-points): from 9 s to 11 s (both of those: 2 steps) on 4 vCPUs (AMD EPYC), summing to 51 s.", "r²SCAN single point with band energies, 3 runs (4 atoms, 196 k-points): from 5 s (bands at 58 k-points) to 7 s (bands at 37 k-points) on 4 vCPUs (AMD EPYC), summing to 17 s.", "Together these used 4.5 vCPU-minutes."]}}